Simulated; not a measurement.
{"material": "amorphous Hf₇₀La₂₃Al₇ oxynitride with 43% N", "nominal_atomic_percent": {"Al": 2.77, "Hf": 27.75, "La": 9.12, "N": 25.95, "O": 34.4}, "how_its_cells_were_made": "The learned potential PET-MAD-S 1.6 cooled 6 melts of about 100 atoms (starting temperature 4400 to 4500 K) at 97 to 99 K/ps, with its pressure corrected to DFT's, to 45% of their starting temperature, and then to 300 K in a few ps. VASP, in r²SCAN+rVV10 without spin, then relaxed each glass's atoms and volume at 0 K. Springs kept the hot anions from pairing. So fast a quench leaves more disorder than a real glass has, and the composition may really crystallise or unmix.", "cell": "Number 3 of 6. One cell's values scatter about the glass's.", "atoms_in_the_cell": {"Al": 3, "Hf": 27, "La": 9, "N": 26, "O": 33}, "structure": {"method": "A learned potential's quench, last relaxed in r²SCAN+rVV10 by our DFT code.", "cubic_cell_side_angstrom": 11.16, "positions_angstrom": {"Al": [[5.56, 7.6, 10.26], [0.12, 9.34, 8.89], [0.29, 6.58, 6.65]], "Hf": [[5.83, 4.97, 9.37], [6.38, 7.79, 7.41], [0.99, 4.03, 2.82], [8.56, 9.89, 9.08], [0.39, 2.13, 0.51], [2.1, 4.15, 5.78], [9.25, 4.64, 3.3], [8.89, 10.63, 6.07], [5.85, 10.67, 6.43], [7.58, 1.3, 0.31], [10.38, 3.04, 6.42], [0.44, 9.49, 5.97], [6.11, 3.57, 2.39], [4.92, 2.98, 6.4], [11.09, 1.1, 3.89], [5.64, 10.38, 9.93], [9.93, 10.39, 0.94], [4.53, 8.82, 2.08], [8.26, 4.99, 7.09], [7.44, 1.94, 4.78], [4.2, 2.43, 10.62], [11.14, 7.44, 0.38], [10.01, 7.6, 3.74], [1.79, 6.89, 3.48], [3.42, 9.42, 5.05], [7.18, 2.19, 8.42], [7.55, 10.69, 2.86]], "La": [[3.57, 1.55, 3.43], [5.14, 6.1, 4.69], [7.7, 7.0, 1.46], [2.53, 10.64, 0.18], [9.0, 4.18, 10.58], [2.46, 0.89, 7.84], [2.84, 7.84, 8.37], [1.57, 4.48, 9.34], [3.6, 5.42, 1.08]], "N": [[0.74, 7.64, 5.08], [7.36, 0.34, 9.47], [7.49, 9.58, 7.31], [9.96, 8.49, 1.93], [2.57, 5.02, 3.83], [1.19, 10.92, 4.71], [8.39, 6.47, 3.58], [5.71, 3.19, 4.4], [10.23, 9.1, 10.37], [5.03, 6.86, 8.68], [4.98, 8.6, 6.16], [9.57, 1.32, 5.41], [4.39, 3.09, 1.45], [11.04, 5.82, 3.08], [4.51, 8.82, 11.1], [7.2, 10.92, 4.82], [8.86, 3.12, 7.95], [0.44, 3.17, 4.7], [3.66, 7.85, 3.66], [7.06, 1.51, 2.49], [10.24, 10.34, 7.69], [2.27, 1.68, 10.43], [9.53, 1.39, 0.18], [6.48, 1.51, 6.6], [6.62, 3.05, 10.32], [10.2, 5.28, 6.64]], "O": [[4.03, 4.77, 6.28], [9.73, 9.2, 5.05], [7.92, 4.41, 1.75], [0.34, 8.01, 7.71], [3.93, 4.44, 10.05], [4.63, 10.57, 8.3], [7.81, 10.43, 0.76], [8.52, 3.76, 5.03], [6.4, 8.95, 2.56], [5.51, 5.56, 2.49], [1.43, 1.93, 2.51], [1.8, 5.77, 7.13], [7.77, 5.72, 8.92], [4.95, 0.58, 11.13], [7.0, 6.39, 6.23], [6.94, 8.64, 9.74], [1.74, 9.89, 9.28], [11.03, 3.38, 10.18], [1.06, 2.99, 7.38], [3.71, 10.5, 2.51], [1.75, 7.52, 1.55], [1.63, 4.15, 0.88], [1.35, 6.77, 10.08], [4.3, 0.01, 5.22], [6.27, 4.01, 7.62], [2.36, 9.52, 6.73], [9.56, 11.14, 2.9], [5.97, 6.14, 11.11], [3.11, 2.35, 5.74], [10.37, 3.25, 2.05], [4.27, 2.23, 8.35], [9.66, 6.21, 0.22], [0.56, 0.06, 1.02]]}}, "density": {"method": "The volume that VASP's r²SCAN+rVV10 gave after the learned potential's quench.", "known_error": "It was 4% from the measured density (root mean square) in 45 oxide glasses and dense films.", "g_per_cm3": 8.41}, "thermal_conductivity": {"method": "Calculated by the harmonic theory of Allen and Feldman, in r²SCAN+rVV10 without spin, by our plane-wave PAW DFT code. That relaxed the cell's atoms again at its volume, to 0.003 eV/Å, and found its force constants by perturbation theory, at 500 eV and Γ. They were interpolated to 4×4×4 wavevectors, with the long-ranged forces of the Born charges. A mode's diffusivity sums its couplings to the others by the heat flux, and we gave that sum's delta function a Gaussian's standard deviation of 1.1 meV, which is four spacings of the lower half of the modes. The modes have Bose–Einstein statistics, and the structure is frozen at every temperature. Anharmonicity, the long free paths of sound waves, any electrons' heat and a film's interfaces are left out.", "known_error": "It usually reads low, and it failed its check on films. For about 55 bulk oxide glasses at room temperature, it gave a median 0.8 of the measured value, and 0.65 to 1.1 for eight in ten. About a quarter of those were measured as diffusivities, which we multiplied by our own heat capacities. For 19 oxide and nitride films the median was 0.8 too, but that range was 0.5 to 1.6, and it predicted the changes between one laboratory's films no better than assuming none. In–Zn and In–Ga–Zn oxides read 0.45 to 0.75, and no oxide of Hf or Zr could be checked. Other temperatures are nearly unchecked, and the cold values can be much lower still, as Si₃N₄'s was at 100 K.", "at_300_k_w_per_m_k": 0.697, "along_x_y_and_z_at_300_k_w_per_m_k": [0.714, 0.713, 0.664], "by_temperature_w_per_m_k": {"100 K": 0.364, "150 K": 0.485, "200 K": 0.579, "250 K": 0.647, "300 K": 0.697, "400 K": 0.76, "500 K": 0.795, "600 K": 0.816}}, "dielectric_response": {"method": "Perturbation theory in r²SCAN+rVV10 by our DFT code, on a shifted 2×2×2 mesh, with the ions' part from the harmonic modes at Γ. One soft mode can dominate that part in a cell.", "known_error": "These weren't themselves checked against measurements. In 356 oxide cells both constants were a median 2% above those of a method in VASP, whose static constant erred by about 25% against measured oxides. That one was 1.6 to 1.8 times too high for five of nine films with much La or Zr, and only 0.4 to 0.6 of the four highest measured constants, those of Nb₂O₅, SrTa₂O₆, LaLuO₃ and a bismuth borate.", "electronic_dielectric_constant": 5.47, "static_dielectric_constant": 26.7, "mean_born_charges_e": {"Al": 2.65, "Hf": 4.66, "La": 4.25, "N": -3.23, "O": -2.66}}, "run_times": ["r²SCAN+rVV10 relaxation, perturbation theory with a field and Allen–Feldman sums in our DFT code (98 atoms): 850 s on 16 vCPUs (AMD EPYC)."]}